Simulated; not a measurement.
{"formula": "YCo2", "space_group": "Fd-3m", "property": "phonon spectrum", "method": {"name": "harmonic phonons by finite displacements in r²SCAN", "program": "13 for the dynamical matrices, with our own scripts for the force constants, their interpolation and the sums", "known_error": "In our tests of r²SCAN, 11 of 136 crystals with a measured structure had an imaginary mode, and in 7 crystals whose lowest mode was at 20i to 73i cm⁻¹, VASP's lay within 9 cm⁻¹ of it. Those tests had phonopy's usual interpolation, and not this one, which hasn't been tested against measurement. It's least sure for the softest sound waves, which it can make too stiff or too soft, above all in layers, chains or molecules."}, "notes": ["The electrons are smeared by 0.15 eV, which weakens any anomaly that comes from the Fermi surface.", "The zone's boundary is listed only where a wave doubles the cell.", "r²SCAN can invent an imaginary mode in a magnetic metal: in our test it gave a stable ferromagnet (hcp Co) a large one, in two programs.", "The k-points can move a metal's low modes far: in our tests a denser mesh raised one by half in one metal, and made a large imaginary one real in another.", "The spectrum is that of this magnetic state, and weak moments that the real metal lacks could hide an instability.", "A negative frequency is an imaginary one.", "Wavevectors q are in the reciprocal axes of the conventional cell.", "The remaining notes are on the crystal's structure and ground state.", "r²SCAN puts the magnetic metals Cr, Fe and Co too low in energy beside many of their compounds, so one that has been made can seem unstable, most of all where that element is among its competing phases.", "r²SCAN can give a metal moments that are too large, or that the real one lacks, and can choose the wrong order."], "caution": "Some of these results are doubtful; see the notes after them.", "values": {"has_imaginary_modes": null, "highest_frequency_cm-1": 248, "optical_frequencies_at_gamma_cm-1": [126, 126, 126, 177, 177, 177, 192, 192, 193, 193, 193, 206, 206, 206, 248], "frequencies_at_zone_boundary_cm-1": {"L": [5, 5, 104, 104, 115, 128, 137, 137, 170, 172, 172, 176, 186, 186, 190, 216, 216, 225], "X": [85, 85, 89, 89, 110, 110, 119, 119, 169, 169, 173, 173, 182, 182, 190, 190, 223, 223]}, "dispersion_cm-1": {"(ζ, 0, 0)": {"ζ = 0": [0, 0, 0, 126, 126, 126, 177, 177, 177, 191, 191, 193, 193, 193, 206, 206, 206, 248], "ζ = 1/4*": [8, 8, 36, 121, 121, 130, 165, 165, 165, 188, 188, 190, 193, 196, 198, 211, 211, 242], "ζ = 1/2": [28, 28, 78, 113, 113, 142, 144, 144, 145, 178, 178, 179, 183, 193, 198, 219, 219, 229], "ζ = 3/4*": [57, 57, 106, 106, 120, 121, 121, 122, 154, 170, 170, 171, 180, 188, 192, 211, 222, 222], "ζ = 1": [85, 85, 89, 89, 110, 110, 119, 119, 169, 169, 173, 173, 182, 182, 190, 190, 223, 223]}, "(ζ, ζ, 0)": {"ζ = 0": [0, 0, 0, 126, 126, 126, 177, 177, 177, 191, 191, 193, 193, 193, 206, 206, 206, 248], "ζ = 1/4": [-24, -19, 62, 113, 122, 126, 154, 154, 158, 183, 186, 191, 192, 200, 200, 208, 213, 238], "ζ = 1/2": [39, 57, 94, 104, 117, 122, 124, 138, 165, 174, 180, 184, 187, 189, 201, 208, 209, 222], "ζ = 3/4*": [74, 87, 92, 96, 99, 108, 113, 137, 171, 177, 178, 182, 183, 185, 188, 202, 212, 219], "ζ = 1": [85, 85, 89, 89, 110, 110, 119, 119, 169, 169, 173, 173, 182, 182, 190, 190, 223, 223]}, "(ζ, ζ, ζ)": {"ζ = 0": [0, 0, 0, 126, 126, 126, 177, 177, 177, 191, 191, 193, 193, 193, 206, 206, 206, 248], "ζ = 1/8*": [-14, -14, 40, 123, 123, 127, 166, 169, 169, 189, 189, 192, 193, 193, 206, 206, 208, 244], "ζ = 1/6*": [-16, -16, 54, 121, 121, 128, 161, 164, 164, 186, 186, 191, 194, 194, 207, 207, 208, 241], "ζ = 1/4": [-13, -13, 73, 116, 116, 128, 149, 149, 150, 181, 181, 192, 193, 193, 206, 210, 210, 235], "ζ = 3/8*": [12, 12, 107, 107, 111, 123, 140, 140, 160, 175, 175, 188, 188, 190, 190, 214, 214, 228], "ζ = 1/2": [5, 5, 104, 104, 115, 128, 137, 137, 170, 172, 172, 176, 186, 186, 190, 216, 216, 225]}}, "density_of_states": {"bin_width_cm-1": 20, "percent_of_modes": [1, 2, 3, 3, 6, 15, 9, 5, 16, 21, 15, 3, 0], "percent_imaginary": 0.7}, "mean_frequency_cm-1": null, "zero_point_energy_meV_per_atom": null, "vibrational_entropy_J_per_K_mol_atoms": null, "isochoric_heat_capacity_J_per_K_mol_atoms": null}, "structure": {"origin_choice": 2, "cell": {"a": 7.174}, "sites": [["Y", "8a", 0.125, 0.125, 0.125], ["Co", "16d", 0.5, 0.5, 0.5]], "relaxed_in": "r²SCAN", "starting_structure": "a measured one from the Crystallography Open Database"}, "ground_state": {"method": "r²SCAN", "program": "our DFT code", "energy_above_hull_meV_per_atom": 51, "magnetic_order": "ferromagnetic"}, "notes_on_the_results": {"notes": ["The force constants are from frozen waves at 6 distinct wavevectors, on a superlattice that is at least 14 Å across. The softest waves were calculated again with more k-points. One more wave was calculated, where the interpolation was imaginary. One further wave was calculated apart, and the interpolation doesn't use it.", "For the interpolation, each force constant is shared among its pair's periodic images, with weights that fall as the seventh power of their distance, and the shares are then adjusted to meet Born and Huang's conditions of rotational invariance and zero stress. That leaves the modes at the superlattice's own wavevectors as they were calculated.", "Calculated apart, the lowest mode is 24i cm⁻¹ at q = (1/4, 1/4, 0), where the interpolation gives 23i, and 13i cm⁻¹ at q = (1/4, 1/4, 1/4), where the interpolation gives 12i.", "The structure was relaxed with older ones.", "It isn't settled whether any mode is imaginary. The lowest calculated mode is 24i cm⁻¹ at q = (1/4, 1/4, 0). That mode's stiffness is within the calculation's noise of zero. It has 51% of its kinetic energy on Co and 49% on Y, and moves the atoms mostly across the wavevector. Y moves furthest.", "The sums over the modes don't count as values, since they need every mode to be real, which is in doubt. With every imaginary mode, which is 0.7% of all, taken as a real one of the same size, the sums over the zone give a mean frequency of 150 cm⁻¹, a zero-point energy of 28.0 meV per atom, and at 298 K an entropy of 36.1 and a heat capacity of 23.8 J/(K·mol of atoms).", "The forces are those of its calculated ferromagnetic order at 0 K.", "The dispersion's lines are in the reciprocal axes of the conventional cell, and run from Γ up to the wave that doubles the primitive cell. A point with * is interpolated, which is least sure for the lowest branches, and can make a real mode imaginary, or an imaginary one real. Here the interpolation may well make the lowest modes too soft."]}, "run_times": {"this_property": ["Our DFT code, r²SCAN single point, 26 runs (spin-polarised): from 20 s (6 atoms, 3,456 k-points) to 15 min (12 atoms, 1,728 k-points) on 16 vCPUs (Intel Xeon), summing to 2.9 h.", "Our DFT code, r²SCAN single point, 2 runs (6 atoms, 1,024 k-points, spin-polarised): 3.0 to 3.1 min each on 8 vCPUs (Intel Xeon).", "Our DFT code, r²SCAN single point, 2 runs (48 atoms, 140 k-points, spin-polarised): 6.4 to 8.7 min each on 60 vCPUs (Intel Xeon).", "phonopy, phonon spectrum and thermal properties from given force constants, 2 runs (6 atoms): 1 s each on 1 vCPU (Intel Xeon).", "phonopy, phonon density of states from given force constants (6 atoms): 1 s on 1 vCPU (Intel Xeon).", "phonopy, phonon dispersion from given force constants (6 atoms): 1 s on 1 vCPU (Intel Xeon).", "Together these used 63 vCPU-hours."]}}